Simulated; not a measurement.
{"formula": "Cs2OsF6", "space_group": "I4/mmm", "property": "refractive index and optical absorption", "method": {"name": "r²SCAN by independent particles, moved to HSE06's gap, without excitons, local fields, phonons or spin–orbit coupling", "program": "dft", "known_error": "In our test on PbTe, whose gap spin–orbit coupling nearly closes, this method falsely made it a solar cell of 28% efficiency."}, "notes": ["Spin–orbit coupling, which is left out, may change the gap and this spectrum.", "The onsets share the error of HSE06's gap. In our one test on a magnet of a 4d or 5d metal HSE06's gap was about 2 eV wider than the measured one, and in 44 magnetic insulators of 3d metals it missed by 0.7 eV on average.", "The remaining notes are on the crystal's structure and ground state.", "With spin–orbit coupling a gap in r²SCAN is usually too narrow, so it needn't be nearer the real one than the gap without.", "The magnetic orders were compared without spin–orbit coupling, which is strong on Os, and can change which is lowest.", "r²SCAN can choose the wrong magnetic order, or give one to a crystal that really has none."], "caution": "Some of these results are doubtful; see the notes after them.", "values": {"refractive_index_at_long_wavelengths": 1.53, "electronic_permittivity": 2.34, "refractive_index_at_589_nm": 1.54, "refractive_index_at_589_nm_by_polarisation": {"across c": 1.54, "along c": 1.55}, "birefringence_at_long_wavelengths": 0.011, "birefringence_at_589_nm": 0.012, "abbe_number": null, "onset_of_direct_absorption_at_1_per_μm_eV": 3.79, "onset_above_band_gap_eV": 1.44, "onset_of_direct_absorption_at_10_per_μm_eV": 7.0, "direct_absorption_at_589_nm_per_μm": 0, "efficiency_of_an_ideal_solar_cell_0.5_μm_thick_by_direct_absorption_percent": 0.2}, "structure": {"cell": {"a": 6.538, "c": 8.697}, "sites": [["Cs", "4d", 0, 0.5, 0.25], ["Os", "2a", 0, 0, 0], ["F", "4e", 0, 0, 0.2197], ["F", "8h", 0.2136, 0.2136, 0]], "relaxed_in": "r²SCAN", "starting_structure": "a calculated one from the Alexandria database"}, "ground_state": {"method": "r²SCAN", "program": "dft", "energy_above_hull_meV_per_atom": 7, "magnetic_order": "antiferromagnetic", "kind_of_order_is_decided_in_this_method": false}, "notes_on_the_results": {"notes": ["Spin–orbit coupling takes much of r²SCAN's gap, so this spectrum, which lacks it, may be far from the real one.", "Every transition is moved up by 1.58 eV, which makes the least direct gap 2.35 eV, as in HSE06. That is also its band gap.", "The transition across r²SCAN's least direct gap is forbidden or nearly so: its Kane energy 2|p|²/m is under 0.01 eV. No transition at that point up to 3.0 eV higher has a mean Kane energy of 1 eV.", "Direct absorption that is under 1 per μm, but can still matter in a thick piece, begins at the least direct gap of 2.35 eV.", "The polarisations' onsets lie close together: their spread, from where one reaches 1 per μm to where all do, is 0.01 eV.", "Up to 9 eV, the mean ε₂, smoothed by 0.1 eV, has peaks of 1.8 at 7.1 eV, 2.0 at 7.5 eV and 0.58 at 8.2 eV.", "The mean index rises by 0.0084 from 656 to 486 nm, for an Abbe number of 64.3, which doesn't count, since the crystal absorbs at or near those wavelengths.", "Sunlight (AM1.5G) offers 8.2 mA/cm² above the band gap of 2.35 eV, of which a film 500 nm thick on a mirror, with no reflection at its front, absorbs 0.1. With only the radiative loss of a perfect absorber with that gap, a film's efficiency would be 0.2%. That is as uncertain as the absorption near the edge.", "The shift exceeds the gap that it corrects, so the strength of the absorption near the edge is uncertain. Where that absorption is strong, the index is uncertain too, even at long wavelengths. In a magnet one shift for all transitions is crude, and those within an ion's own shell, which colour many such crystals, are missing. If p, d or f levels of Os form a band edge, spin–orbit coupling mixes them, which can brighten a weak or forbidden transition, though not one that parity forbids.", "The remaining notes are on the crystal's structure and ground state.", "The crystal's relaxation began in space group Fm-3m with 9 atoms in the primitive cell, and didn't keep that symmetry.", "The crystal lies 7 meV per atom above another structure of this formula, one built by analogy with a form of Cs₂ReF₆, in space group P-3m1.", "The magnetic order is undecided, since the lowest states are too close to rank with confidence.", "Without a U, the gap in r²SCAN of a compound with moments on an open d shell can be several times too narrow.", "By the formula's charges, its Os has four 5d electrons, and in an octahedron spin–orbit coupling usually leaves such an ion with no moment (J = 0). So the real crystal may well have no moments on Os, and no order of them. In our tests K₂OsBr₆ and Ba₂YIrO₆ kept their moments even with the coupling, though both are really non-magnetic (Warzanowski et al., doi:10.1103/PhysRevB.108.125120, 2023; and Hammerath et al., arXiv:1707.06027, 2017)."]}, "run_times": {"this_property": ["HSE06 single point with band energies (18 atoms, 32 k-points, bands at 1 k-point, spin-polarised): 19 s on 16 vCPUs (Intel Xeon).", "r²SCAN single point with independent-particle optics (18 atoms, 96 k-points, 48-point k-mesh for the optics, 157 bands, k·p interpolation between the k-points, spin-polarised): 3.4 min on 4 vCPUs (Intel Xeon).", "r²SCAN single point with independent-particle optics (18 atoms, 96 k-points, 1 k-point for the optics, 36 empty bands, spin-polarised): 14 s on 16 vCPUs (Intel Xeon).", "Together these used 23 vCPU-minutes."]}}